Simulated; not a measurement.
{"series": "Knocking atoms off bare Cu(111), then modified (added O: 12 in the cell, or 18.2 per nm²), along the normal", "what_changes": "the kicked atoms", "about": "These values are gathered from the members' own records, and the series may have further members that aren't given here. A pair of members is compared in the methods that have both. The methods disagree on it if two put it in opposite orders, each by more than any stated margin, and it's otherwise too close to tell if one is within that margin. Signs are counted likewise. A percentage is null where the mean size is within the margin. Agreement between methods doesn't show that they're right.", "quantities": [{"quantity": "the frozen removal energy, in eV", "methods_and_checks": ["In VASP, on few k-points. The energy to take the kicked atoms far away with every atom frozen, theirs and the slab's, as single points on the r²SCAN structure. The slab and the free atoms are each neutral, and each the lowest that a few starting spins led to. The other methods start from r²SCAN's electronic states, and only rVV10 has long-range dispersion. Nothing relaxes, so it's more than a desorption energy. It can't be measured."], "members": [{"member": "Cu from atom 58, with 8 bonds to Cu and O", "note": "Its own record lists doubts.", "r²SCAN": 5.1, "r²SCAN+rVV10": 5.32, "PBEsol": 5.06, "RPBE": 3.7}, {"member": "CuO from atom 58, with 9 bonds to Cu and O", "note": "Its own record lists doubts.", "r²SCAN": 7.32, "r²SCAN+rVV10": 7.58, "PBEsol": 7.65, "RPBE": 5.87}, {"member": "O from atom 35, with 3 bonds to Cu", "note": "Its own record lists doubts.", "r²SCAN": 6.76, "r²SCAN+rVV10": 6.84, "PBEsol": 7.26, "RPBE": 6.08}], "agreement": {"margin": 0.1, "all methods": {"on_each_member's_sign": {"agree": 3, "disagree": 0}, "on_each_pair's_order": {"agree": 2, "disagree": 1}}, "r²SCAN+rVV10 against r²SCAN": {"on_each_member's_sign": {"agree": 3, "disagree": 0}, "on_each_pair's_order": {"agree": 3, "disagree": 0}, "mean_difference": 0.187, "mean_absolute_difference_as_percent_of_the_mean_size": 2.9, "mean_absolute_difference_in_changes_between_members_as_percent_of_their_mean_size": 8.1}, "PBEsol against r²SCAN": {"on_each_member's_sign": {"agree": 3, "disagree": 0}, "on_each_pair's_order": {"agree": 3, "disagree": 0}, "mean_difference": 0.263, "mean_absolute_difference_as_percent_of_the_mean_size": 4.5, "mean_absolute_difference_in_changes_between_members_as_percent_of_their_mean_size": 24.3}, "RPBE against r²SCAN": {"on_each_member's_sign": {"agree": 3, "disagree": 0}, "on_each_pair's_order": {"agree": 2, "disagree": 1}, "mean_difference": -1.18, "mean_absolute_difference_as_percent_of_the_mean_size": 18.4, "mean_absolute_difference_in_changes_between_members_as_percent_of_their_mean_size": 34.7}}}]}